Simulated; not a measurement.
{"step": "SiH3I* → SiH3* + I*", "face": "TaSi₂(10-12)", "about": "Part of a network of reactions for the thermal atomic layer deposition of TaSi2 on itself. The slab was cut from the crystal at rev-vdW-DF2's lattice (a = 4.800, c = 6.586 Å), and is 7.6 Å thick, with its lowest 52% of atoms held and Si outermost. In rev-vdW-DF2 it had the lowest surface energy of 24 endings of 6 low-index faces that aren't polar, each in its smallest cell, at chemical potentials midway between those of the film's equilibria with its two neighbouring solids. In rev-vdW-DF2's tests of this slab with Cl, CO and an adatom, a finer k-mesh than the energies' moved an energy of adsorption by up to 0.009 eV (0.6%), a wider cell (where the site was the same) by 0.01 eV (0.7%), and more held layers by 0.06 eV (3.8%), where the percentages are of those energies' mean size.", "method": "Plane-wave PAW DFT in our DFT code. rev-vdW-DF2 made the structures and vibrations, from starts that learned potentials proposed, and r²SCAN+rVV10, optB88-vdW and RPBE are single points on those structures. optB88-vdW is close kin to rev-vdW-DF2, so their agreement shows little, and RPBE has no dispersion, so it binds large fragments too weakly. A star marks what is adsorbed. Each fragment is alone in its cell on a clean face, where a film that grows is crowded and rough. Energies are electronic, with no zero-point energy unless they say so. The slab is Ta27Si60, with its lowest 45 atoms held, in a cell of 1.53 nm² by 25 Å, with a dipole correction. Its k-mesh is 2×2 shifted for structures and 3×3 shifted for energies, which are extrapolated from a Gaussian smearing of 0.2 eV. Each energy had a search for lower electronic states. rev-vdW-DF2's also tested for a magnet, and the other methods have spin only where it found one. Wavenumbers are with the slab held still, so by the reduced mass the stretch of a bond to one of its atoms is too low, by up to about half where that atom is much the lighter. Reactants and products are each at their lowest found, and apart, from runs that aren't among those timed here. For a metal complex that any cycle doses, a whole silane, H2, O2, O3 and N2O, that is only among the forms in which it lands from the gas. Free molecules and solids were relaxed in rev-vdW-DF2 too, in cells and meshes of their own, and each method has one cutoff for them and the slab. Atoms count as bonded within 1.22 times the sum of their covalent radii plus 0.1 Å, and hollows of different stacking aren't told apart.", "search": "The learned potential PET-MAD began 18 scans and 40 guesses with the bonds half made, and refined the lowest, which it also tried at 24 other places. Another learned potential climbed from 32 copies of the lowest tops. DFT tried 4 of the lowest paths, and a lower one may exist. Moves between sites and conformers are taken to be faster than the step. One calculator jumped between all these structures, which is the likely cause of any warning on its trajectory's energy.", "known_errors": ["Against 15 barriers of small molecules on Ru, Rh, Ir and NiAl, derived from measurements (three are those of functionals that match molecular beams, one of them RPBE), the mean absolute error was 0.41 eV (46% of the mean size) in rev-vdW-DF2, 0.50 (55%) in r²SCAN+rVV10, 0.35 (39%) in optB88-vdW and 0.16 (18%) in RPBE. On average rev-vdW-DF2 put the 7 from the gas 0.56 eV (77%) too low, the 5 splittings on the surface 0.29 eV (31%) too low and the 3 recombinations 0.28 eV (22%) too high. In rev-vdW-DF2, 29 differences between them of over 0.2 eV (0.87 on average) were 58% off, and 86% had the right sign. So rev-vdW-DF2 missed our pass mark (0.2 eV and 25%, with differences under 50% off and 85% right in sign). RPBE met it. Trends between faces are barely tested. No measured case had a halogen, a precursor or a large ligand, or was on Mo or a silicide.", "A random 162 steps were searched again on PET-MAD alone, about three times as hard and from another seed. In rev-vdW-DF2 its top was over 0.1 eV lower (about 14% of a typical barrier) in 24, and that much higher in 11. Only 10 of the lower ones were converged saddles that lead to the products, and those were at most 0.5 eV lower.", "As a test of the program alone, VASP made r²SCAN+rVV10 single points on the same structures for 1099 steps of smaller fragments without spin. Its barriers differed from our DFT code's by a mean 0.004 eV (0.6% of their mean size), and by at most 0.03."], "outcome": "The top is a saddle that was converged on DFT's forces, with a negative curvature along its mode. DFT relaxations from its two sides gave the structures before and after it. Those could stop at 0.05 eV/Å, so either may be a shelf and no true minimum. The saddle's mode hardly changes the reacting Si–I distance, so it's mainly another motion, such as a turn, a slide or an approach to the slab.", "top_above_the_reactants_eV": {"rev-vdW-DF2": 0.13, "r²SCAN+rVV10": 0.13, "optB88-vdW": 0.15, "RPBE": 0.21, "range": "0.08 eV, 52% of their mean size (0.02 eV without RPBE)"}, "top_above_the_free_molecule_eV": {"rev-vdW-DF2": -0.29, "r²SCAN+rVV10": -0.29, "optB88-vdW": -0.29, "RPBE": 0.5, "range": "0.79 eV, 231% of their mean size (0.00 eV without RPBE)", "signs": "differ, but only by RPBE's"}, "reaction_energy_eV": {"rev-vdW-DF2": -1.47, "r²SCAN+rVV10": -1.58, "optB88-vdW": -1.39, "RPBE": -1.05, "range": "0.53 eV, 39% of their mean size (0.19 eV without RPBE)", "signs": "agree"}, "rates": {"about": "By transition-state theory, at kT/h over the highest in free energy of the top and the two sides, with no tunnelling, diffusion or count of equivalent paths. Where two fragments meet, a constant is per site, and is to be multiplied by both coverages. The adsorbate's atoms vibrate harmonically on a rigid slab, with imaginary modes and those under 50 cm⁻¹ raised to that, which understates the entropy of what is loosely bound.", "°C": [200, 300, 400], "forward": {"rev-vdW-DF2_zero_point_change_to_the_top_eV": -0.02, "rev-vdW-DF2_prefactor_over_the_top_at_300_°C_per_s": "6.9e+11", "log10_rate_constant_per_s": {"rev-vdW-DF2": [10.7, 10.9, 11.0], "r²SCAN+rVV10": [10.6, 10.8, 11.0], "optB88-vdW": [10.5, 10.7, 10.9], "RPBE": [9.8, 10.1, 10.4], "range": [0.9, 0.8, 0.6], "range_without_RPBE": [0.2, 0.2, 0.1]}}, "backward": {"rev-vdW-DF2_zero_point_change_to_the_top_eV": -0.02, "rev-vdW-DF2_prefactor_over_the_top_at_300_°C_per_s": "2.8e+13", "log10_rate_constant_per_s": {"rev-vdW-DF2": [-3.4, -0.4, 1.7], "r²SCAN+rVV10": [-4.6, -1.4, 0.8], "optB88-vdW": [-2.8, 0.1, 2.1], "RPBE": [0.2, 2.5, 4.2], "range": [4.8, 3.9, 3.4], "range_without_RPBE": [1.8, 1.5, 1.3]}}, "from_the_gas": {"about": "Of an ideal gas that is trapped at every collision, and then either leaves or takes this step, on 15 sites a nm².", "collisions_per_site_and_s_at_10_Pa": [6400.0, 5800.0, 5400.0], "log10_chance_per_collision": {"rev-vdW-DF2": [-0.9, -1.3, -1.5], "r²SCAN+rVV10": [-0.9, -1.3, -1.5], "optB88-vdW": [-0.9, -1.3, -1.5], "RPBE": [-9.3, -8.2, -7.4], "range": [8.4, 6.9, 5.9], "range_without_RPBE": [0.0, 0.0, 0.0]}}}, "in_rev-vdW-DF2": {"apart": {"SiH3I*": "I to 1 Ta", "I*": "I to 1 Si and 2 Ta", "SiH3*": "Si to 1 Si and 1 Ta; H to 1 Ta"}, "along_the_path": {"before": {"eV_against_the_top_on_the_structures_mesh": -0.11, "parting_Si1–I5_Å": 2.52, "bonded": "I to 1 Ta"}, "top": {"eV_against_the_top_on_the_structures_mesh": 0.0, "parting_Si1–I5_Å": 2.51, "bonded": "I to 1 Ta"}, "after": {"eV_against_the_top_on_the_structures_mesh": -1.25, "parting_Si1–I5_Å": 4.07, "bonded": "Si to 1 Si and 1 Ta; H to 1 Ta; I to 1 Si and 1 Ta"}}, "at_the_top": {"bonds_to_the_slab_Å": {"I5–Ta(s)": [3.17]}, "own_bonds_Å": {"Si1–H2": 1.51, "Si1–H3": 1.48, "Si1–H4": 1.49, "Si1–I5": 2.51}, "bader_charge_e": -0.0, "bader_charges_e": {"Si1": 2.38, "H2": -0.66, "H3": -0.63, "H4": -0.63, "I5": -0.46}, "work_function_eV": {"clean": 4.94, "with_it": 4.43}, "d_band_centre_of_the_bonded_atoms_when_clean_eV": 0.62, "largest_move_of_a_slab_atom_Å": 0.12, "wavenumbers_cm-1": "36i 33 46 66 76 298 303 491 511 750 833 905 1930 2144 2199", "structure_Å": "Si1 0.00 0.00 2.44; H2 -0.67 0.06 1.09; H3 0.97 1.10 2.67; H4 -1.04 -0.08 3.52; I5 1.21 -2.20 2.44; Ta(s) 1.25 -2.58 -0.71"}}, "notes": ["SiH3I* is taken as it lands from the gas, with no full bond from its Si to the slab. A form with one may be much lower, and may be the one in which it lands on another face.", "In RPBE the reactant lies above the free molecule at this structure, so that method's rates here mean little."], "doubts": ["Some of these results are doubtful; see the notes after them."], "notes_on_the_results": {"doubts": ["I* moves an atom of the slab by 1.39 Å, so it doesn't simply lie on the face as that was cut.", "On PET-MAD the molecule broke as it landed in 10 of 40 tries, so it probably also has a faster way to split than this one."]}, "run_times": ["a search for a fragment's poses with the learned potential PET-MAD (92 atoms): 354 s on 16 vCPUs (AMD EPYC).", "a search for a step's saddles with the learned potential PET-MAD (92 atoms): 1,601 s on 16 vCPUs (AMD EPYC).", "rev-vdW-DF2 search for a saddle and its ends in our DFT code, with the learned potential PET-MAD choosing the steps, 2 runs (92 atoms): 734 to 3,779 s each on 16 vCPUs (AMD EPYC).", "rev-vdW-DF2 relaxation of a slab in our DFT code (87 atoms): 36 s on 16 vCPUs (AMD EPYC).", "rev-vdW-DF2 single point on a slab in our DFT code, with a search for lower electronic states, 3 runs (87 to 92 atoms): 24 to 328 s each on 16 vCPUs (AMD EPYC).", "r²SCAN+rVV10 single point on a slab in our DFT code, with a search for lower electronic states, 2 runs (87 to 92 atoms): 135 to 171 s each on 16 vCPUs (AMD EPYC).", "optB88-vdW single point on a slab in our DFT code, with a search for lower electronic states, 2 runs (87 to 92 atoms): 43 to 82 s each on 16 vCPUs (AMD EPYC).", "RPBE single point on a slab in our DFT code, with a search for lower electronic states, 2 runs (87 to 92 atoms): 48 to 65 s each on 16 vCPUs (AMD EPYC).", "searches for saddles and their ends with a learned potential, and not DFT (92 atoms): 14 s on one shared H100.", "rev-vdW-DF2 force constants of an adsorbate by finite differences in our DFT code (92 atoms): 701 s on 16 vCPUs (Intel Xeon)."]}